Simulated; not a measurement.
{"formula": "LaCeVN4", "space_group": "Cmcm", "property": "orbital make-up of the electronic states", "method": {"name": "r²SCAN, with Löwdin's projections of the states", "program": "our DFT code", "known_error": "In our tests on 61 crystals, our DFT code and VASP agreed within 0.05 eV on a centre and 1 point on a share nine times in ten, but another choice of orbitals often changes a share by 10 to 60% of itself, and typically moves a centre by 0.1 eV, or by 0.3 for an early metal's d and 0.7 for a metal's p."}, "notes": ["Our DFT code projects the states on free atoms' orbitals, made orthogonal by Löwdin's method, and our own script averages over energy, so counts and shares are approximate.", "A shell's centre is the mean energy of the middle 80% of its filled states, over all its element's atoms, and its marks are the means around their 10% and 90% points. Its count includes its share of the bonds, so a formally empty shell has one too.", "What a shell has below the lowest energy that is counted, as in the 2s bands of N, O and F, is left out, so its count can be short.", "Energies are from the Fermi level, and states are counted down to −12 eV. A shell may have gaps between its marks, so its centre is a mean and needn't be a level. Weight in a distant band can pull a mark far out, and the centre too.", "Densities of states are of both spins, and are converged to about 5%, except beside narrow peaks and in dips. Those at the Fermi level are averaged over about 0.1 eV, so beside a steep edge they take in its tail.", "The rest of the states lies in shells that aren't named, such as most elements' outer s, or in no orbital, as between the atoms. Most metals' empty p shells aren't projected on, so their neighbours' counts and shares take in part of that weight.", "The d shells of La and Ce are wide enough to take in part of the neighbours' states, so their weight in the filled states and at the Fermi level can be too high.", "The f shell of La is empty in the free atom, so its count is mixed in from other states, and its weight in the filled states and at the Fermi level depends much on the projection.", "These states are calculated without spin–orbit coupling, which would split Ce 4f.", "The remaining notes are on the crystal's structure and ground state.", "r²SCAN leaves the 4f electron of trivalent Ce at the Fermi level, which can make an insulator a metal. A partly filled 4f shell has several states in r²SCAN, and a calculation can end in one that is up to 0.1 eV per atom above the lowest."], "caution": "The crystal's structure or ground state is in some doubt; see the notes after the results.", "values": {"filled_shells": {"La 5d": {"electrons_per_atom": 1.3, "centre_eV": -3.07, "lower_mark_eV": -5.0, "upper_mark_eV": -1.5}, "La 4f": {"electrons_per_atom": 0.2, "centre_eV": -2.04, "lower_mark_eV": -4.2, "upper_mark_eV": -0.6}, "Ce 5d": {"electrons_per_atom": 1.6, "centre_eV": -2.93, "lower_mark_eV": -6.7, "upper_mark_eV": -1.3}, "Ce 4f": {"electrons_per_atom": 1.0, "centre_eV": -1.27, "lower_mark_eV": -2.9, "upper_mark_eV": -0.4}, "V 3d": {"electrons_per_atom": 3.1, "centre_eV": -3.79, "lower_mark_eV": -5.0, "upper_mark_eV": -1.8}, "N 2p": {"electrons_per_atom": 3.9, "centre_eV": -2.69, "lower_mark_eV": -4.7, "upper_mark_eV": -0.8}}, "states_at_the_fermi_level_per_eV_per_atom": 0.079, "mean_states_per_eV_per_atom_in_ranges_from_the_fermi_level": {"−1.5 to 0 eV": 0.5, "−0.3 to 0 eV": 0.2, "0 to 0.3 eV": 0.035, "0 to 1.5 eV": 1.24}, "shares_at_the_fermi_level_percent": {"N 2p": 64, "Ce 4f": 14, "V 3d": 12, "Ce 5d": 3, "La 5d": 2, "La 4f": 1, "the rest": 4}, "states_at_the_fermi_level_per_eV_per_atom_of_its_element": {"La 5d": 0.01, "La 4f": 0.007, "Ce 5d": 0.018, "Ce 4f": 0.077, "V 3d": 0.065, "N 2p": 0.088}}, "structure": {"cell": {"a": 5.384, "b": 12.757, "c": 5.418}, "sites": [["La", "4c", 0, 0.1103, 0.25], ["Ce", "4c", 0, 0.3948, 0.25], ["V", "4c", 0, 0.7701, 0.25], ["N", "4c", 0, 0.5607, 0.25], ["N", "4c", 0, 0.91, 0.25], ["N", "8d", 0.25, 0.25, 0]], "relaxed_in": "r²SCAN", "starting_structure": "a calculated one from the Alexandria database"}, "ground_state": {"method": "r²SCAN", "program": "our DFT code", "energy_above_hull_meV_per_atom": 35, "magnetic_order": "none"}, "notes_on_the_results": {"notes": ["Within 1.5 eV of the Fermi level the density of states, per eV and atom and averaged over about 0.1 eV, is highest (2.98) at +0.95 eV. Within 1.5 eV of the Fermi level it is lowest (0.031) at +0.20 eV.", "The remaining notes are on the crystal's structure and ground state.", "The ground state's bands, in r²SCAN, touch or overlap only slightly, and that functional can close a real gap."]}, "run_times": {"this_property": ["Our DFT code, r²SCAN single point with density of states (14 atoms, 7×7×7 k-mesh, 2,028-point k-mesh for the density of states): 19 s on 16 vCPUs (AMD EPYC)."]}}